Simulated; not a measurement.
{"formula": "K2SrBe2F8", "space_group": "R-3m", "property": "Bader charges", "method": {"name": "r²SCAN, with Bader's analysis of the density", "program": "our DFT code", "known_error": "In our tests on over 100 crystals, our DFT code's and VASP's mean charges of an element differed by 0.01 e in the median, and by about 0.3 e at most, in perchlorates, where our DFT code's match a calculation with all the electrons."}, "notes": ["A Bader charge is not an oxidation state: in a salt it's usually smaller, and in an alloy it also counts how the atoms share the space.", "Our own script averages the atoms' charges, and gives any maximum of the density on a bond between two like atoms of a non-metal or metalloid to those atoms.", "The remaining notes are on the crystal's structure and ground state.", "The gap of a halide in r²SCAN is typically 25 to 35% too narrow, by our tests."], "structure": {"cell": {"a": 5.368, "c": 20.433}, "sites": [["K", "6c", 0, 0, 0.2016], ["Sr", "3a", 0, 0, 0], ["Be", "6c", 0, 0, 0.4024], ["F", "6c", 0, 0, 0.327], ["F", "18h", 0.1576, 0.8424, 0.573]], "relaxed_in": "r²SCAN", "starting_structure": "a calculated one from the Materials Project"}, "values": {"mean_charges_e": {"K": 0.9, "Sr": 1.76, "Be": 1.78, "F": -0.89}, "mean_basin_volumes_Å3": {"K": 17.1, "Sr": 16.9, "Be": 1.3, "F": 14.5}}, "ground_state": {"method": "r²SCAN", "program": "our DFT code", "energy_above_hull_meV_per_atom": 0, "magnetic_order": "none"}, "run_times": {"this_property": ["Our DFT code, r²SCAN single point with Bader charges (13 atoms, 245 k-points): 20 s on 4 vCPUs (AMD EPYC)."]}}